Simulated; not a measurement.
{"formula": "Zn2Fe3VO8", "space_group": "C2/m", "property": "surface energy and band edges", "of": {"face": "(2 0 -1)", "terminations": ["3 O, with Zn at 0.65 Å beneath it as cut", "O, with 3 Fe at 1.07 Å beneath it as cut"]}, "method": {"name": "r²SCAN+U (U = 2.5 eV on Fe and 1 eV on V) on a slab", "program": "dft"}, "notes": ["The cut parts a slightly buckled plane of atoms, and a face that ends in the whole plane can have very different values.", "The cut breaks 19.4 Fe–O (2.02 to 2.05 Å) and 3.2 Zn–O (1.97 Å) bonds per nm², for the two new faces together.", "The slab's two sides differ, so its energy and stress are their means, and any pair of numbers is in the order of the terminations.", "With a U, the d or f electrons at a face may have several states, and no other was sought.", "The slab is bare and stoichiometric. A learned potential (PET-OMat) chose its cut.", "The remaining notes are on the crystal's structure and ground state.", "In our tests on oxides, the gap in r²SCAN with a U missed measured ones by 0.5 eV on average, and was about as often too wide as too narrow.", "r²SCAN+U can choose the wrong magnetic order, or give one to a crystal that really has none.", "With a U, an order of the d orbitals can distort a crystal far more than it really does."], "caution": "Some of these results are doubtful; see the notes after them.", "values": {"mean_surface_energy_J_per_m2": null, "ionisation_energy_eV": null, "electron_affinity_eV": null}, "structure": {"cell": {"a": 10.323, "b": 5.95, "c": 5.955, "beta": 124.81}, "sites": [["Zn", "4i", 0.3736, 0, 0.1227], ["Fe", "2a", 0, 0, 0], ["Fe", "4f", 0.25, 0.25, 0.5], ["V", "2c", 0, 0, 0.5], ["O", "4i", 0.238, 0, 0.2571], ["O", "4i", 0.2421, 0, 0.7215], ["O", "8j", 0.0087, 0.2288, 0.2628]], "relaxed_in": "r²SCAN+U (U = 2.5 eV on Fe and 1 eV on V)", "starting_structure": "a guess, made by putting other elements into another crystal's structure, and relaxing or resizing it with learned potentials", "slab": {"atoms": 140, "thickness_A": 24.3, "surface_cell": {"a": 5.95, "b": 10.39, "gamma": 90.0}}}, "ground_state": {"method": "r²SCAN+U", "program": "dft", "energy_above_hull_meV_per_atom": 0, "magnetic_order": "antiferromagnetic", "kind_of_order_is_decided_in_this_method": false}, "notes_on_the_results": {"notes": ["Those differ slightly, which adds to the error of any difference between the runs, and can by itself fail a check.", "As cut, the slab has an electric field inside, from a polar cut or from charge that passes between its sides, and it wasn't relaxed. Another termination of this face needn't have one. Such a field tilts a slab's levels, and makes its energy depend on its thickness. So its figures are unreliable, and none is given as a value.", "The remaining notes are on the crystal's structure and ground state.", "The crystal's structure is within 0.1 Å of space group R-3m.", "The crystal's relaxation began in space group R-3m with 14 atoms in the primitive cell, and didn't keep that symmetry.", "The magnetic order is undecided, since the lowest states are too close to rank with confidence.", "The gap depends on the order: in r²SCAN+U and on the same k-points, another state, with a net moment of 13.0 μB per formula unit, has a gap that is 0.40 eV narrower."], "on_the_method": {"known_error": "None applies, since it gives no value."}}, "run_times": {"this_property": ["The learned potential PET-OMat, first guess at the structure, which DFT may not use (28 atoms): 9 s on 4 vCPUs (AMD EPYC).", "The learned potential PET-OMat, screening and relaxations of candidate slabs, 4 runs: from 80 s (at most 96 atoms, 1 face) to 7.9 min (at most 200 atoms, 6 faces) on 16 vCPUs (AMD EPYC), summing to 18 min.", "r²SCAN+U single point, 14 runs (spin-polarised): from 34 s (28 atoms, 105 k-points) to 46 min (140 atoms, 15 k-points, cell with vacuum) on 16 vCPUs, summing to 2.5 h.", "r²SCAN+U single point (140 atoms, 60 k-points, spin-polarised, cell with vacuum): 2.4 h on 32 vCPUs (Intel Xeon).", "r²SCAN+U relaxation in a fixed cell, 10 runs (spin-polarised): from 2.2 min (28 atoms, 120 k-points, 6 steps) to 53 min (84 atoms, 49 k-points, cell with vacuum, 9 steps) on 16 vCPUs, summing to 2.0 h.", "r²SCAN+U single point with band energies, 2 runs (spin-polarised): 19 s (28 atoms, 64 k-points, bands at 1 k-point) and 13 min (140 atoms, 15 k-points, bands at 22 k-points, cell with vacuum) on 16 vCPUs (AMD EPYC).", "r²SCAN+U single point with band energies (28 atoms, 24 k-points, bands at 1 k-point, spin-polarised): 30 s on 4 vCPUs (AMD EPYC).", "HSE06 single point with band energies (28 atoms, 24 k-points, bands at 2 k-points, spin-polarised): 1.7 min on 16 vCPUs (AMD EPYC).", "HSE06 single point, with its SCF unconverged, 2 runs (84 atoms, 6 k-points, spin-polarised, cell with vacuum): 52 to 64 min each on 32 vCPUs (Intel Xeon).", "HSE06 single point, with its SCF unconverged (56 atoms, 16 k-points, spin-polarised, cell with vacuum): 42 min on 16 vCPUs (Intel Xeon).", "r²SCAN+U single point, 2 runs (spin-polarised, cell with vacuum): 2.1 h (140 atoms, 15 k-points) and 4.4 h (84 atoms, 100 k-points) on 32 vCPUs.", "r²SCAN+U single point (84 atoms, 25 k-points, spin-polarised, cell with vacuum): 3.7 h on 16 vCPUs (Intel Xeon).", "r²SCAN+U single point, out of memory, 3 runs (spin-polarised, cell with vacuum): from 13 s (84 atoms, 25 k-points) to 2.4 min (140 atoms, 50 k-points) on 32 vCPUs (Intel Xeon), summing to 3.0 min.", "r²SCAN+U single point, with its SCF unconverged (84 atoms, 25 k-points, spin-polarised, cell with vacuum): 3.4 h on 16 vCPUs (AMD EPYC).", "r²SCAN+U single point, with its SCF unconverged (84 atoms, 100 k-points, spin-polarised, cell with vacuum): 9.4 h on 32 vCPUs (Intel Xeon).", "HSE06 single point, unfinished (56 atoms, 16 k-points, spin-polarised, cell with vacuum): 20 h on 16 vCPUs (Intel Xeon).", "Together these used 1170 vCPU-hours.", "These runs were for 5 cuts of its faces together."]}}